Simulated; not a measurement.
{"formula": "Ca2AlTaO6", "space_group": "P2_1/c", "property": "quasiparticle band gap", "method": {"name": "G₀W₀ from r²SCAN, without phonons or spin–orbit coupling, but for the values that name the coupling", "program": "dft", "known_error": "In our tests on 47 oxides of early transition metals, G₀W₀ from r²SCAN was nearly always too wide: by 0.3 eV on average against ten band gaps, and by 1.2 against 37 edges of absorption. With Ti, V or Cr that is probably partly because our basis is incomplete."}, "notes": ["For the gap with spin–orbit coupling, each band edge is moved as the coupling moves it in r²SCAN.", "Excitons absorb light below this gap: by some tens of meV in a covalent semiconductor, by up to several tenths of an eV in an oxide, and by 1 to 4 eV where molecular ions or separate groups, such as NO₂⁻ or VO₄³⁻, hold them.", "The DFT code gives the quasiparticle levels, and our own scripts extrapolate them in plane waves and k-points and interpolate them onto a denser mesh of k-points.", "Coordinates of k are in the reciprocal axes of the conventional cell."], "values": {"band_gap_eV": 6.67, "gap_type": "indirect", "valence_top_at": "zone-boundary point k = (0.5, 0.5, −0.5)", "conduction_bottom_at": "Γ", "least_direct_gap_eV": 6.75, "least_direct_gap_at": "Γ", "numerical_error_eV": 0.08, "quasiparticle_weight_at_valence_top": 0.78, "quasiparticle_weight_at_conduction_bottom": 0.82, "gap_between_the_same_states_in_r²SCAN_eV": 4.77, "gap_between_the_same_states_with_bare_exchange_eV": 15.2, "band_gap_with_spin_orbit_eV": 6.58, "least_direct_gap_with_spin_orbit_eV": 6.66}, "structure": {"cell": {"a": 5.361, "b": 5.423, "c": 9.299, "beta": 125.07}, "sites": [["Ca", "4e", 0.2415, 0.0359, 0.749], ["Al", "2a", 0, 0, 0], ["Ta", "2d", 0.5, 0, 0.5], ["O", "4e", 0.1705, 0.2173, 0.4627], ["O", "4e", 0.2449, 0.709, 0.4621], ["O", "4e", 0.3172, 0.0163, 0.2452]], "relaxed_in": "r²SCAN", "starting_structure": "a calculated one from the Open Quantum Materials Database"}, "ground_state": {"method": "r²SCAN", "program": "dft", "energy_above_hull_meV_per_atom": 0, "band_gap_eV": 4.77, "band_gap_with_spin_orbit_eV": 4.68, "magnetic_order": "none"}, "notes_on_the_results": {"notes": ["On 32 k-points, with the screening and the empty bands cut off at 100 eV, G₀W₀'s gap is an unconverged 6.37 eV. Extrapolating the mesh, from 16 and 32 points, changes that by 0.00 eV. Extrapolating the basis, by runs with harder PAW files and cutoffs of up to 260 eV on a coarser mesh, and by a remainder that is fitted to higher cutoffs in small cells, changes it by +0.29 eV. The numerical error is about ±0.08 eV, mostly from the basis."]}, "run_times": {"this_property": ["G₀W₀@r²SCAN quasiparticle energies with their ground state, 4 runs (20 atoms): from 7 s (2 k-points, 574 bands, 100 eV screening cutoff) to 33 s (16 k-points, 574 bands, 100 eV screening cutoff) on 4 vCPUs (AMD EPYC), summing to 76 s.", "G₀W₀@r²SCAN quasiparticle energies with their ground state, 2 runs (20 atoms): 18 s (2 k-points, 2,200 bands, 260 eV screening cutoff) and 20 s (32 k-points, 574 bands, 100 eV screening cutoff) on 16 vCPUs (AMD EPYC).", "r²SCAN single point with band energies, 2 runs (20 atoms, 36 k-points): 5 s (bands at 2 k-points) and 8 s (bands at 10 k-points) on 4 vCPUs (AMD EPYC 9R45).", "r²SCAN+SOC single point with band energies (20 atoms, 36 k-points, with a search for the band edges over many further k-points): 12 s on 16 vCPUs (AMD EPYC).", "Together these used 19 vCPU-minutes."]}}